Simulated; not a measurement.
{"formula": "Sr2Pt4ZnSi3", "space_group": "P-4m2", "property": "optical response and colour of a metal", "method": {"name": "r²SCAN", "program": "dft", "known_error": "In our tests on 21 metals, its reflectance near 633 nm missed the measured one by 4 percentage points in the median, but by 19 to 28 in copper, TiN and AuAl₂, and in an earlier test by 38 in VN."}, "notes": ["The spectrum is that of independent particles, without local fields or spin–orbit coupling. The free electrons' damping isn't calculated, but taken as 0.1 eV. The transitions between bands are smeared by 0.1 eV, and their lifetimes, which would smooth peaks and dips, are left out.", "A reflectance is a flat surface's at normal incidence, and the colour is that of its mirror reflection in daylight. They and ε are means over polarisations. The film is free-standing and has that mean ε, and the sunlight is AM1.5G. The sphere is far smaller than the wavelength, and a value for a range is a mean over photon energy. The dip is the lowest clear local minimum from 390 to 750 nm, and its place is only rough.", "The lowest plasmon is taken as the first energy at which ε₁ rises through zero with an ε₂ under 2, or under 5 if that zero is sharp. The strongest peak of energy loss can lie far higher. Over 8 eV ε₁ often grazes zero, so the plasmon can be many eV wide, and another zero could have counted. Its energy hasn't been tested against measurement."], "structure": {"cell": {"a": 4.348, "c": 9.829}, "sites": [["Sr", "2g", 0, 0.5, 0.2534], ["Pt", "1a", 0, 0, 0], ["Pt", "1b", 0.5, 0.5, 0], ["Pt", "2g", 0, 0.5, 0.6309], ["Zn", "1c", 0.5, 0.5, 0.5], ["Si", "1d", 0, 0, 0.5], ["Si", "2g", 0, 0.5, 0.8769]], "relaxed_in": "r²SCAN", "starting_structure": "a calculated one from the Alexandria database"}, "values": {"unscreened_plasma_energy_of_free_electrons_eV": 4.45, "least_unscreened_plasma_energy_over_polarisations_eV": 3.28, "polarisation_of_plasmon_and_onset": "across c", "lowest_plasmon_eV": 14.94, "interband_onset_eV": null, "reflectance_percent": {"450 nm": 53, "550 nm": 53, "633 nm": 58, "650 nm": 59}, "permittivity_at_633_nm": {"ε1": -7.1, "ε2": 13}, "dip_in_reflectance": {"wavelength_nm": 520, "reflectance_percent": 51}, "interband_ε2": {"0.5 eV": 87, "0.75 eV": 56, "1 eV": 34, "1.25 eV": 20, "1.5 eV": 16, "2 eV": 12, "3 eV": 7.2, "5 eV": 5.1}, "plasmonic_quality_−ε1/ε2_at_633_nm": 0.57, "colour_CIELAB": {"L*": 78, "a*": 2, "b*": 2, "C*": 3}, "sunlight_absorbed_by_an_opaque_piece_percent": 37, "daylight_through_a_10_nm_film_percent": 36, "width_of_hyperbolic_range_eV": 0.0, "absorption_of_a_small_sphere_in_water_um2_per_um3": {"400 to 700 nm": 26, "700 to 1350 nm": 6.4}, "mean_interband_ε2_from_800_to_2500_nm": 39}, "ground_state": {"method": "r²SCAN", "program": "dft", "energy_above_hull_meV_per_atom": 13, "magnetic_order": "none"}, "notes_on_the_results": {"notes": ["The free electrons' plasma energy is 4.45 eV (4.9 across c and 3.3 along c). The plasmon is given for light polarised across c, where the crystal conducts best. That polarisation's ε₁ first rises through zero at 2.31 eV, but with an ε₂ of 12 that is too damped to count as a plasmon. The lowest zero that is sharp, or has little loss, is the plasmon at 14.94 eV.", "For light polarised across c, the ε₂ of the transitions between bands is already over 1 at 0.3 eV, the lowest energy that is looked at, so no onset is given. A clear window, in which it stays under 1 just above the plasmon, is looked for only where the plasmon lies under 5 eV.", "At 633 nm, by axis, ε is −2.8 + 12i across c and −16 + 15i along c. Depending on the polarisation, it reflects 50% across c and 74% along c, a contrast of 23 points by the unrounded values.", "Between 0.5 and 5 eV, a small sphere of it in water absorbs with its most prominent peak at 2.92 eV, where its cross-section for each volume is 47 μm² per μm³ and ε is −2.7 + 4.1i for the polarisation that absorbs most. By 5 eV that cross-section has risen further, to 57. The sphere's plasmon needs ε₁ near −3.5 and a small ε₂.", "From 3.59 eV to 4.71 eV, ε₁ is negative for one polarisation and positive for another, and that is the widest of several such stretches. But to count as hyperbolic it has to be larger in size than ε₂ in both, and no such range is 0.05 eV wide. Within that stretch it comes nearest at 3.75 eV, where ε is −1.5 + 7.6i across c and 0.94 + 4.7i along c."]}, "run_times": {"this_property": ["r²SCAN single point with independent-particle optics (10 atoms, 294 k-points, 85 empty bands): 28 min on 4 vCPUs (AMD EPYC)."]}}